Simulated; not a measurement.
{"formula": "AgAu3Ga2", "space_group": "C2/c", "property": "plasma frequency and Fermi velocity", "method": {"name": "r²SCAN", "program": "The DFT code and BoltzTraP2 26.3.1", "known_error": "In our tests on 28 metals, its plasma frequencies missed the measured ones by 13% in the median and were mostly too high, most of all in the magnets Fe and FeSn, at 1.7 and 2.6 times the measured."}, "notes": ["BoltzTraP2 interpolated the bands from 6014 irreducible k-points. The sums over the Fermi surface are at 300 K, without spin–orbit coupling. The plasma frequency is Drude's, unscreened. All electrons are taken to have one mean free path λ, which isn't calculated. Correlations that make electrons heavier are left out."], "structure": {"cell": {"a": 9.466, "b": 10.201, "c": 5.039, "beta": 118.13}, "sites": [["Ag", "4e", 0, 0.071, 0.25], ["Au", "4e", 0, 0.7877, 0.25], ["Au", "8f", 0.1727, 0.4257, 0.663], ["Ga", "8f", 0.219, 0.3257, 0.2338]], "relaxed_in": "r²SCAN", "starting_structure": "a calculated one from the Alexandria database"}, "values": {"plasma_frequency_eV": 5.8, "rms_fermi_velocity_1e5_m_per_s": 9.3, "resistivity_times_mean_free_path_1e-16_ohm_m2": 14.3, "lowest_plasma_frequency_eV": 4.81, "highest_plasma_frequency_eV": 6.83, "resistivity_times_mean_free_path_along_best_axis_1e-16_ohm_m2": 10.7, "resistivity_times_mean_free_path_along_worst_axis_1e-16_ohm_m2": 18.9}, "ground_state": {"method": "r²SCAN", "program": "dft", "energy_above_hull_meV_per_atom": 74, "magnetic_order": "none"}, "notes_on_the_results": {"notes": ["The plasma frequency is 6.83 eV normal to the bc plane, 5.57 along b and 4.81 along c, with a root mean square of 5.80. On their own k-mesh, these sums have 0.27 states per eV and atom at the Fermi level.", "The resistivity times λ is 10.7 × 10⁻¹⁶ Ω m² normal to the bc plane, 15.6 along b and 18.9 along c, with a harmonic mean of 14.3."]}, "run_times": {"this_property": ["r²SCAN single point with band energies, 17 runs (12 atoms, 245 k-points): from 31 s (bands at 295 k-points) to 2.2 min (bands at 859 k-points) on 16 vCPUs, summing to 16 min.", "BoltzTraP2, band interpolation and Boltzmann transport, 4 runs (12 atoms, 5 bands): from 8 s (110 irreducible k-points) to 23 s (2,062 irreducible k-points) on 4 vCPUs (AMD EPYC), summing to 51 s.", "BoltzTraP2, band interpolation and Boltzmann transport (12 atoms, 5 bands, 6,014 irreducible k-points): 1.9 min on 32 vCPUs (AMD EPYC).", "Together these used 5.4 vCPU-hours."]}}